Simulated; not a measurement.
{"formula": "La2RuGe2", "space_group": "C2/m", "property": "electric field gradients and quadrupole couplings", "method": {"name": "r²SCAN", "program": "dft", "known_error": "In our tests on 74 crystals, none a known magnet or with a U, 83 quadrupole couplings lay typically 10% from the measured ones, but small ones can be far off, and in four salts with nearly degenerate d orbitals Fe's Mössbauer splittings were mostly 1.6 to 3 times too large."}, "notes": ["The gradients are for atoms at rest. Vzz is the tensor's principal value of largest size. A coupling is the size of eQVzz/h, for the isotope's tabulated quadrupole moment Q (Stone, IAEA, INDC(NDS)-0833, 2021). A site's number counts its element's sites in the structure's order.", "The gradients are those of the magnetic state, whose order, uneven filling of the orbitals or slight distortion can give a site a gradient or an asymmetry that the structure's symmetry forbids. Where it makes a site's atoms differ, the largest is given. An NQR line leaves out the hyperfine field of that order, which would split it.", "The remaining notes are on the crystal's structure and ground state.", "r²SCAN can give a metal moments that are too large, or that the real one lacks, and can choose the wrong order."], "caution": "Some of these results are doubtful; see the notes after them.", "values": {"sites": {"La1": {"Vzz_1e21_V_per_m2": 7.8, "asymmetry": 0.65, "Vzz_axis": "at 51° to its shortest bond (to Ge)", "isotope": "139La", "quadrupole_coupling_size_MHz": 38.9, "highest_NQR_line_MHz": 7.96}, "La2": {"Vzz_1e21_V_per_m2": -6.19, "asymmetry": 0.32, "Vzz_axis": "towards a neighbouring Ge", "isotope": "139La", "quadrupole_coupling_size_MHz": 30.8, "highest_NQR_line_MHz": 6.54}, "Ru": {"Vzz_1e21_V_per_m2": -3.31, "asymmetry": 0.31, "isotope": "101Ru", "quadrupole_coupling_size_MHz": 36.9, "highest_NQR_line_MHz": 10.9}, "Ge1": {"Vzz_1e21_V_per_m2": 8.36, "asymmetry": 0.62, "isotope": "73Ge", "quadrupole_coupling_size_MHz": 39.6, "highest_NQR_line_MHz": 6.39}, "Ge2": {"Vzz_1e21_V_per_m2": 9.28, "asymmetry": 0.4, "isotope": "73Ge", "quadrupole_coupling_size_MHz": 44.0, "highest_NQR_line_MHz": 7.24}}}, "structure": {"cell": {"a": 11.57, "b": 4.388, "c": 10.857, "beta": 120.26}, "sites": [["La", "4i", 0.0012, 0, 0.1706], ["La", "4i", 0.1836, 0, 0.6005], ["Ru", "4i", 0.2791, 0, 0.1196], ["Ge", "4i", 0.3314, 0, 0.9249], ["Ge", "4i", 0.5042, 0, 0.6333]], "relaxed_in": "r²SCAN", "starting_structure": "a calculated one, made by putting other elements into a structure from the Materials Project or the Crystallography Open Database and relaxing it with the learned potential PET-OMat"}, "ground_state": {"method": "r²SCAN", "program": "dft", "energy_above_hull_meV_per_atom": 61, "magnetic_order": "ferromagnetic", "kind_of_order_is_decided_in_this_method": false}, "notes_on_the_results": {"notes": ["At Ru, Ge1 and Ge2, a coarser mesh of k-points may change the gradient by up to a quarter, or by 0.04 × 10²¹ V/m² where it is small.", "The remaining notes are on the crystal's structure and ground state.", "The magnetic order is undecided, since a rougher run with opposed spins, which are slight within the atomic spheres, ended near or below parallel spins and wasn't followed up."]}, "run_times": {"this_property": ["r²SCAN single point with electric field gradients, 2 runs (10 atoms, spin-polarised): 1.7 min (882 k-points) and 3.4 min (1,760 k-points) on 16 vCPUs (AMD EPYC)."]}}